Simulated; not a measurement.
{"formula": "In2Sn3F8", "space_group": "C2/c", "property": "dielectric response", "method": {"name": "r²SCAN perturbation theory for the field, and r²SCAN+rVV10 finite displacements for the vibrations, at 0 K", "program": "dft", "known_error": "In our tests against measurements, in r²SCAN, electronic permittivities of main-group and closed-shell compounds were typically 4% too high (65 crystals)."}, "notes": ["The indices and the reflectance, at normal incidence, hold well below the gap and above the vibrations, and the polarisability is by Clausius and Mossotti's relation. A single permittivity is a mean over directions, and the single index and the reflectance follow from the mean electronic permittivity. The principal indices are listed lowest first, and the birefringence is their spread.", "Tensors have x along a and y in the plane of a and b, and a Born tensor is that of the atom at its site's listed position, with a row for each direction of the field. An element's sites are numbered in the structure's order.", "The listed frequencies are harmonic, at Γ and transverse, with each degenerate set given once. Stability away from Γ wasn't calculated.", "The values leave out spin–orbit coupling.", "The remaining notes are on the crystal's structure and ground state.", "The gap of a halide in r²SCAN+rVV10 is typically 25 to 35% too narrow, by our tests."], "caution": "Some of these results are doubtful; see the notes after them.", "values": {"static_permittivity": null, "electronic_permittivity": 3.32, "ionic_permittivity": null, "refractive_index": 1.82, "principal_refractive_indices": [1.74, 1.817, 1.905], "birefringence": 0.165, "reflectance_below_the_gap": 0.085, "electronic_polarisability_Å3_per_formula_unit": 29.6, "static_permittivity_tensor": null, "electronic_permittivity_tensor": [[3.34, 0, -0.1], [0, 3.03, 0], [-0.1, 0, 3.59]], "born_charges_e": [{"site": "In", "mean": 1.81, "tensor": [[1.65, 0.57, 0.22], [0.54, 2.17, -0.06], [0.35, -0.12, 1.6]]}, {"site": "Sn1", "mean": 2.78, "tensor": [[3.02, 0, 0], [0, 2.49, 0], [-0.41, 0, 2.84]]}, {"site": "Sn2", "mean": 2.75, "tensor": [[2.94, 0.7, -0.16], [0.6, 2.4, -0.19], [0.07, -0.25, 2.92]]}, {"site": "F1", "mean": -1.45, "tensor": [[-1.91, -0.73, -0.28], [-0.6, -1.2, -0.36], [-0.17, -0.71, -1.25]]}, {"site": "F2", "mean": -1.65, "tensor": [[-1.41, -0.67, 0.36], [-0.46, -1.52, 0.57], [0.24, 0.77, -2.0]]}, {"site": "F3", "mean": -1.48, "tensor": [[-0.64, -0.4, -0.41], [-0.43, -1.88, -0.22], [-0.66, -0.07, -1.93]]}, {"site": "F4", "mean": -1.37, "tensor": [[-2.14, -0.07, 0.26], [-0.12, -1.21, 0.08], [0.37, -0.02, -0.75]]}], "infrared_active_frequencies_cm-1": [20, 30, 36, 39, 45, 46, 50, 53, 60, 68, 80, 82, 88, 97, 99, 128, 149, 155, 158, 199, 202, 212, 233, 246, 255, 256, 290, 294, 322, 334, 378, 384, 386, 404, 432, 466], "permittivity_that_each_adds": null, "other_optical_frequencies_cm-1": [23, 23, 32, 35, 37, 52, 52, 57, 64, 68, 79, 85, 89, 94, 99, 107, 113, 130, 143, 163, 163, 174, 174, 205, 211, 243, 246, 255, 282, 305, 310, 337, 338, 386, 387, 390, 407, 433, 435], "highest_polar_longitudinal_frequency_cm-1": 479}, "structure": {"cell": {"a": 12.063, "b": 7.823, "c": 12.432, "beta": 103.98}, "sites": [["In", "8f", 0.2716, 0.1696, 0.3565], ["Sn", "4e", 0, 0.9228, 0.25], ["Sn", "8f", 0.1179, 0.2128, 0.0393], ["F", "8f", 0.0862, 0.0983, 0.3657], ["F", "8f", 0.1359, 0.0365, 0.1777], ["F", "8f", 0.2014, 0.3572, 0.1729], ["F", "8f", 0.227, 0.4027, 0.9614]], "relaxed_in": "r²SCAN+rVV10", "starting_structure": "a calculated one from the Alexandria database"}, "ground_state": {"method": "r²SCAN+rVV10", "program": "dft", "energy_above_hull_meV_per_atom": 110, "magnetic_order": "none"}, "notes_on_the_results": {"notes": ["The static permittivity is too unsure to count as a result. A polar vibration, at 20 cm⁻¹, is too near zero to tell whether the crystal would distort, since for such a vibration a real frequency under 23 cm⁻¹ can't be told from an imaginary one. As calculated, the static permittivity would be 19.5 along b, and from 12.8 to 17.1 in the plane of a and c, with a mean of 16.5. The polar vibrations' mean frequency, weighted by what each adds and taken over inverse squares, is only roughly 39 cm⁻¹.", "The lowest optical vibration's kinetic energy is 53% F, 36% In and 12% Sn, and the highest one's 87% F and 13% Sn.", "The structure's symmetry forbids piezoelectricity.", "The remaining notes are on the crystal's structure and ground state.", "The crystal's relaxation moved far from the starting structure.", "The crystal's strongest bonds, judged by their lengths, formed chains before its relaxation, and now form a three-dimensional network.", "Started from a learned potential's guess instead, DFT relaxes the crystal into another form, with space group C2/c and 19.93 Å³ per atom, which is 18 meV per atom lower, and which the energy above the hull doesn't count."]}, "run_times": {"this_property": ["r²SCAN+rVV10 finite-difference Γ-point phonons with their ground state (26 atoms, 18 k-points): 4.0 min on 16 vCPUs (Intel Xeon).", "r²SCAN DFPT permittivity and Born charges with their ground state (26 atoms, 18 k-points, further k-points of its own for the field's response): 39 s on 16 vCPUs (AMD EPYC).", "Together these used 74 vCPU-minutes."]}}